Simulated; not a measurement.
{"material": "amorphous SiO₂/largely crystalline HfO₂ with an oxide layer of 50% Sn and 50% Te", "family": "dipole layers between amorphous silica and largely crystalline hafnia", "design": {"dopant": "Sn", "codopant": "Te", "share": 50}, "added_cations_1e14_per_cm2": {"Sn": 3.63, "Te": 3.63}, "method": "Learned potentials made this structure. NEP89 quenched the two films, and PET-MAD relaxed them, and then, with every mass set to 25 u, melted the middle of the stack at 5000 K, held it at 3200 K for 4.5 ps, cooled it to 1400 K in 9 ps and then to 100 K, and relaxed it. r²SCAN at 500 eV (PAW, Γ point, dipole correction) then relaxed it for up to 12 steps, towards 0.12 eV/Å. Atoms tagged 0 stayed where the potentials put them, and those tagged 2 moved as one body. The undoped stacks' and crystalline oxides' values were calculated beforehand in the DFT code, with the same PAW files. A threshold shift is the vacuum step of a blank, which is the same stack with a layer of HfO₂, less this stack's.", "check_against_measurements": "This method missed its check: for six elements, differences between mean shifts were 0.32 V off, where 0.25 was allowed and predicting no change gives 0.44. That supports a large change's direction, and not its size. The other quantities are unchecked. No measured shift was compared for Sn. No measured shift was compared for Te.", "limits": "There is no silicon channel, gate metal or fixed charge, and the layer was put at the interface by hand. The potentials have no explicit long-range electrostatics. PET-MAD's energies favour large dipoles more than r²SCAN's do, so it probably exaggerates differences between layers. The slab's free faces can set its gap. The melt's height is fixed by an assumed volume for each oxide, which the added thickness mostly repeats.", "note": "This is one small glass. Its step scatters from glass to glass by 0.6 to 1.2 V, depending on the layer, so only the mean of many is a prediction. A state's shares are as the DFT code divides it among the atoms, and another division would give other shares.", "zero_of_the_shifts": "The blank only adds HfO₂ to HfO₂, which should shift nothing, yet its vacuum step lies 0.26 ± 0.05 V from that of the stack with no layer, for an unknown cause. So the zero of these shifts is unsure by about that much, and those from the blank were mostly more negative than the measured ones.", "threshold_shift_of_all_cells_V": {"mean": -0.39, "standard_error": 0.078, "cells": 126, "mean_from_the_stack_with_no_layer": -0.134}, "r2SCAN": {"vacuum_step_hafnia_less_silica_eV": -0.138, "slab_gap_eV": 2.737, "highest_filled_state_shares": {"O": 0.95, "Si": 0.0, "Hf": 0.05, "Te": 0.0, "Sn": 0.0}, "lowest_empty_state_shares": {"O": 0.56, "Si": 0.03, "Hf": 0.01, "Te": 0.02, "Sn": 0.37}, "threshold_shift_V": -1.128, "largest_force_left_eV_per_angstrom": 0.119, "dopants": {"Sn": {"effective_coordination_number": 4.96, "oxygen_bond_angstrom": 2.112, "share_of_its_oxygens_on_Si": 0.29, "share_of_its_oxygens_on_Hf": 0.65}, "Te": {"effective_coordination_number": 3.13, "oxygen_bond_angstrom": 1.924, "share_of_its_oxygens_on_Si": 0.23, "share_of_its_oxygens_on_Hf": 0.62}}, "Si_O_Si_bridges": 43, "oxygens_on_one_Si": 10, "O_O_bonds": 1}, "structure_from_the_learned_potentials": {"cell_angstrom": [10.5, 10.5, 30.0], "elements": "O O Si O O O O O O Si Si O Si Si Si O O O Si O O O Si O O O Si Si O O Si O O O Si O Si O O Si O O O O O Si O Si O Si Si O O Si Si Si O O O O O Si O O O O Si Si O O O O Hf O O Hf Hf O O Hf O O O Hf O O O O O O O O O Hf O O O Hf Hf O O Hf O Hf O O Hf O Hf O Hf O O O Hf O Hf Hf O O O O O Hf Hf O Hf Hf Hf Hf O O O O O O Hf O O O O Hf O O O O O Te O O Te Sn O O O O O O O Te O Sn O O O Sn Te Sn", "tags": "011110111000001011111011111000010110111000100010011000110110111011010101211221211111222112112222112221111222212121111222221121121111112211222222111111111111111111111111", "positions_angstrom": [[4.499, 5.243, 8.255], [2.006, 2.352, 9.831], [6.05, 4.534, 11.848], [6.531, 1.861, 15.002], [10.314, 8.972, 12.091], [5.368, 9.921, 8.085], [8.261, 7.577, 16.468], [8.772, 1.426, 11.728], [2.386, 8.095, 17.364], [0.792, 3.009, 8.906], [7.914, 2.068, 6.631], [8.447, 5.785, 8.765], [2.76, 0.124, 5.891], [0.438, 2.083, 6.121], [0.117, 8.7, 8.626], [2.792, 8.955, 5.478], [1.216, 7.991, 9.555], [9.564, 9.422, 9.592], [9.118, 8.793, 11.019], [6.167, 6.77, 9.721], [0.454, 9.36, 7.188], [0.823, 3.657, 5.736], [2.626, 8.108, 10.374], [5.875, 1.19, 10.066], [7.805, 9.537, 11.537], [9.235, 3.588, 12.928], [2.128, 1.704, 11.325], [3.788, 9.513, 8.278], [1.086, 4.467, 8.187], [6.609, 2.054, 5.626], [2.963, 7.455, 6.308], [3.496, 6.788, 10.191], [4.731, 3.863, 6.001], [6.08, 2.96, 12.047], [4.748, 5.936, 9.684], [4.02, 1.155, 5.472], [5.331, 1.638, 11.518], [1.337, 9.341, 14.161], [10.04, 8.035, 7.261], [8.201, 5.135, 7.308], [9.337, 1.757, 5.878], [6.716, 5.608, 6.739], [9.112, 2.994, 15.804], [8.079, 3.522, 7.335], [2.84, 0.066, 7.51], [6.01, 0.874, 8.501], [7.432, 5.037, 11.178], [5.057, 2.26, 6.159], [9.622, 5.495, 6.537], [9.582, 3.903, 14.519], [9.859, 2.679, 11.703], [3.342, 8.028, 7.785], [1.396, 0.926, 5.431], [5.08, 5.308, 6.726], [1.345, 9.386, 12.546], [7.386, 0.497, 15.296], [7.493, 1.018, 7.822], [1.729, 0.159, 11.632], [2.319, 8.212, 11.96], [1.676, 6.366, 6.325], [4.839, 4.778, 10.807], [7.721, 0.378, 12.42], [10.065, 3.113, 10.087], [4.261, 6.503, 5.928], [3.449, 9.423, 9.865], [8.677, 7.26, 10.828], [0.707, 5.04, 6.675], [7.671, 6.231, 10.106], [0.707, 1.94, 7.703], [3.731, 1.777, 11.681], [5.08, 1.998, 7.772], [6.076, 0.58, 12.52], [9.11, 4.724, 23.03], [1.883, 9.811, 20.925], [5.72, 10.346, 20.936], [3.859, 2.138, 24.136], [7.359, 2.138, 24.138], [3.35, 3.911, 13.976], [5.608, 6.087, 24.511], [9.475, 1.894, 17.483], [3.438, 5.476, 18.577], [10.444, 9.153, 16.315], [7.515, 8.963, 19.138], [7.41, 0.719, 20.138], [0.355, 8.861, 22.754], [9.111, 3.282, 24.56], [3.858, 8.86, 22.751], [4.071, 2.633, 16.244], [8.234, 2.442, 19.08], [3.862, 6.138, 22.552], [9.048, 4.727, 20.886], [6.294, 0.677, 18.228], [7.353, 8.859, 22.753], [9.103, 9.973, 23.037], [7.356, 6.14, 22.552], [9.104, 0.838, 24.51], [4.333, 7.843, 19.856], [10.397, 6.198, 20.419], [5.606, 9.977, 23.04], [7.363, 3.61, 22.744], [2.108, 3.28, 24.554], [0.498, 0.656, 20.216], [6.106, 2.357, 20.524], [7.187, 4.067, 19.885], [9.143, 0.053, 21.006], [0.359, 6.141, 22.551], [5.611, 4.726, 23.029], [5.607, 0.842, 24.517], [0.355, 7.384, 24.14], [9.083, 7.641, 20.945], [3.857, 7.384, 24.14], [4.67, 5.541, 15.905], [9.102, 8.528, 24.565], [5.519, 5.006, 20.852], [3.822, 6.068, 20.469], [10.095, 7.24, 18.475], [1.611, 6.244, 17.737], [0.357, 2.137, 24.134], [2.106, 6.085, 24.507], [3.861, 3.609, 22.742], [2.107, 0.838, 24.507], [0.354, 0.89, 22.551], [2.175, 4.743, 20.914], [2.612, 8.836, 19.34], [7.353, 7.384, 24.141], [0.369, 2.302, 18.942], [4.546, 4.124, 17.475], [2.106, 9.972, 23.035], [1.714, 10.131, 16.364], [1.957, 3.482, 19.308], [0.287, 6.315, 16.155], [2.215, 1.888, 20.584], [3.987, 10.395, 19.084], [9.483, 0.186, 18.678], [3.864, 0.89, 22.553], [2.106, 8.527, 24.563], [4.284, 1.394, 20.464], [6.101, 9.986, 15.607], [7.354, 0.89, 22.554], [0.359, 3.61, 22.74], [5.604, 8.531, 24.569], [2.11, 4.724, 23.029], [9.107, 6.087, 24.509], [5.609, 3.284, 24.555], [2.156, 4.155, 17.056], [0.881, 1.478, 16.374], [5.759, 5.312, 13.258], [7.243, 7.513, 20.523], [3.837, 10.31, 16.566], [2.798, 1.111, 14.566], [5.295, 9.678, 17.771], [9.141, 8.929, 17.849], [6.373, 4.154, 18.076], [7.495, 6.134, 19.278], [0.685, 3.969, 14.56], [8.195, 0.054, 13.941], [0.483, 4.969, 18.864], [8.42, 0.379, 16.503], [1.417, 10.246, 18.412], [9.007, 5.844, 16.788], [0.918, 2.423, 12.172], [2.101, 2.907, 15.424], [8.794, 5.336, 14.88], [1.787, 7.055, 19.886], [3.895, 2.882, 19.008], [4.694, 1.084, 15.18], [4.065, 5.612, 14.152], [9.944, 8.048, 14.612]]}, "structure_after_r2SCAN": {"cell_angstrom": [10.5, 10.5, 30.0], "elements": "O O Si O O O O O O Si Si O Si Si Si O O O Si O O O Si O O O Si Si O O Si O O O Si O Si O O Si O O O O O Si O Si O Si Si O O Si Si Si O O O O O Si O O O O Si Si O O O O Hf O O Hf Hf O O Hf O O O Hf O O O O O O O O O Hf O O O Hf Hf O O Hf O Hf O O Hf O Hf O Hf O O O Hf O Hf Hf O O O O O Hf Hf O Hf Hf Hf Hf O O O O O O Hf O O O O Hf O O O O O Te O O Te Sn O O O O O O O Te O Sn O O O Sn Te Sn", "tags": "011110111000001011111011111000010110111000100010011000110110111011010101211221211111222112112222112221111222212121111222221121121111112211222222111111111111111111111111", "positions_angstrom": [[4.499, 5.243, 8.255], [2.032, 2.4, 9.802], [6.106, 4.585, 11.844], [6.663, 2.022, 14.894], [10.342, 9.114, 11.994], [5.368, 9.921, 8.085], [8.38, 7.737, 16.352], [8.776, 1.507, 11.679], [2.524, 8.347, 17.216], [0.792, 3.009, 8.906], [7.914, 2.068, 6.631], [8.447, 5.785, 8.765], [2.76, 0.124, 5.891], [0.438, 2.083, 6.121], [0.108, 8.719, 8.578], [2.792, 8.955, 5.478], [1.212, 8.015, 9.5], [9.56, 9.478, 9.514], [9.127, 8.882, 10.964], [6.166, 6.804, 9.698], [0.444, 9.351, 7.124], [0.823, 3.657, 5.736], [2.614, 8.101, 10.343], [5.906, 1.212, 10.057], [7.813, 9.621, 11.484], [9.278, 3.695, 12.859], [2.17, 1.769, 11.299], [3.788, 9.513, 8.278], [1.086, 4.467, 8.187], [6.609, 2.054, 5.626], [2.963, 7.455, 6.308], [3.483, 6.779, 10.17], [4.731, 3.863, 6.001], [6.141, 3.009, 12.025], [4.758, 5.949, 9.68], [4.02, 1.155, 5.472], [5.367, 1.701, 11.498], [1.442, 9.498, 14.068], [10.038, 8.025, 7.225], [8.201, 5.135, 7.308], [9.337, 1.757, 5.878], [6.716, 5.608, 6.739], [9.171, 3.096, 15.677], [8.079, 3.522, 7.335], [2.84, 0.066, 7.51], [6.01, 0.874, 8.501], [7.476, 5.092, 11.156], [5.057, 2.26, 6.159], [9.622, 5.495, 6.537], [9.642, 4.047, 14.441], [9.881, 2.737, 11.676], [3.342, 8.028, 7.785], [1.396, 0.926, 5.431], [5.08, 5.308, 6.726], [1.381, 9.475, 12.468], [7.48, 0.647, 15.229], [7.493, 1.018, 7.822], [1.817, 0.208, 11.528], [2.286, 8.229, 11.916], [1.676, 6.366, 6.325], [4.883, 4.811, 10.811], [7.747, 0.453, 12.386], [10.077, 3.142, 10.058], [4.261, 6.503, 5.928], [3.462, 9.407, 9.856], [8.684, 7.347, 10.766], [0.707, 5.04, 6.675], [7.68, 6.287, 10.09], [0.707, 1.94, 7.703], [3.775, 1.876, 11.626], [5.08, 1.998, 7.772], [6.092, 0.637, 12.509], [9.261, 5.006, 22.88], [2.028, 10.067, 20.784], [5.857, 10.62, 20.778], [4.01, 2.419, 23.985], [7.51, 2.42, 23.987], [3.346, 4.21, 13.828], [5.759, 6.368, 24.36], [9.611, 2.074, 17.372], [3.59, 5.729, 18.413], [10.541, 9.348, 16.193], [7.624, 9.219, 18.997], [7.546, 0.985, 20.004], [0.506, 9.143, 22.604], [9.262, 3.564, 24.409], [4.009, 9.142, 22.601], [4.225, 2.909, 16.032], [8.372, 2.684, 18.939], [4.013, 6.42, 22.402], [9.196, 4.994, 20.726], [6.388, 0.951, 18.088], [7.504, 9.141, 22.602], [9.254, 10.255, 22.887], [7.507, 6.422, 22.402], [9.255, 1.12, 24.36], [4.471, 8.091, 19.702], [10.542, 6.455, 20.277], [5.757, 10.258, 22.89], [7.514, 3.892, 22.594], [2.258, 3.562, 24.403], [0.642, 0.91, 20.085], [6.238, 2.637, 20.376], [7.328, 4.324, 19.72], [9.282, 0.324, 20.863], [0.51, 6.423, 22.4], [5.762, 5.008, 22.878], [5.758, 1.123, 24.366], [0.506, 7.665, 23.99], [9.217, 7.901, 20.787], [4.008, 7.666, 23.99], [4.669, 5.835, 15.774], [9.254, 8.81, 24.414], [5.677, 5.279, 20.695], [3.977, 6.315, 20.318], [10.198, 7.462, 18.32], [1.779, 6.483, 17.595], [0.508, 2.419, 23.984], [2.257, 6.366, 24.356], [4.012, 3.89, 22.592], [2.258, 1.12, 24.357], [0.505, 1.171, 22.401], [2.332, 5.008, 20.758], [2.749, 9.087, 19.22], [7.504, 7.666, 23.991], [0.5, 2.548, 18.807], [4.68, 4.357, 17.321], [2.257, 10.254, 22.885], [1.823, 10.313, 16.266], [2.091, 3.725, 19.165], [0.409, 6.522, 16.029], [2.362, 2.146, 20.439], [4.101, 10.664, 18.946], [9.643, 0.398, 18.553], [4.015, 1.171, 22.403], [2.257, 8.809, 24.413], [4.425, 1.665, 20.323], [6.175, 10.168, 15.522], [7.505, 1.172, 22.404], [0.51, 3.892, 22.59], [5.755, 8.813, 24.419], [2.261, 5.006, 22.878], [9.258, 6.368, 24.358], [5.76, 3.566, 24.405], [2.291, 4.368, 16.923], [1.013, 1.674, 16.248], [5.841, 5.389, 13.232], [7.385, 7.76, 20.381], [3.939, 10.595, 16.448], [2.927, 1.362, 14.374], [5.401, 9.945, 17.654], [9.219, 9.158, 17.705], [6.51, 4.415, 17.908], [7.631, 6.397, 19.123], [0.741, 4.14, 14.46], [8.274, 0.148, 13.884], [0.64, 5.229, 18.718], [8.512, 0.502, 16.437], [1.546, 10.476, 18.283], [9.16, 6.035, 16.727], [0.935, 2.446, 12.139], [2.205, 3.122, 15.296], [8.882, 5.479, 14.835], [1.921, 7.31, 19.719], [4.033, 3.138, 18.845], [4.8, 1.307, 15.036], [4.138, 5.858, 14.009], [10.039, 8.162, 14.557]]}, "run_times": ["melt and quench of 2 cells with the learned potential PET-MAD, 64 runs (168 atoms): 2,907 to 5,144 s each on 4 vCPUs (AMD EPYC).", "r²SCAN relaxation, 128 runs (168 atoms): 144 to 926 s each on 16 vCPUs (AMD EPYC, Intel Xeon).", "HSE06 single point, 4 runs (168 atoms): 432 to 620 s each on 16 vCPUs (AMD EPYC)."]}